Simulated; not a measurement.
{"material": "amorphous SiO₂/largely crystalline HfO₂ with an oxide layer of 75% B and 25% Ga", "family": "dipole layers between amorphous silica and largely crystalline hafnia", "design": {"dopant": "B", "codopant": "Ga", "share": 25}, "added_cations_1e14_per_cm2": {"B": 5.44, "Ga": 1.81}, "method": "Learned potentials made this structure. NEP89 quenched the two films, and PET-MAD relaxed them, and then, with every mass set to 25 u, melted the middle of the stack at 5000 K, held it at 3200 K for 4.5 ps, cooled it to 1400 K in 9 ps and then to 100 K, and relaxed it. r²SCAN at 500 eV (PAW, Γ point, dipole correction) then relaxed it for up to 12 steps, towards 0.12 eV/Å. Atoms tagged 0 stayed where the potentials put them, and those tagged 2 moved as one body. The undoped stacks' and crystalline oxides' values were calculated beforehand in the DFT code, with the same PAW files. A threshold shift is the vacuum step of a blank, which is the same stack with a layer of HfO₂, less this stack's.", "check_against_measurements": "This method missed its check: for six elements, differences between mean shifts were 0.32 V off, where 0.25 was allowed and predicting no change gives 0.44. That supports a large change's direction, and not its size. The other quantities are unchecked. No measured shift was compared for B. No measured shift was compared for Ga.", "limits": "There is no silicon channel, gate metal or fixed charge, and the layer was put at the interface by hand. The potentials have no explicit long-range electrostatics. PET-MAD's energies favour large dipoles more than r²SCAN's do, so it probably exaggerates differences between layers. The slab's free faces can set its gap. The melt's height is fixed by an assumed volume for each oxide, which the added thickness mostly repeats.", "note": "This is one small glass. Its step scatters from glass to glass by 0.6 to 1.2 V, depending on the layer, so only the mean of many is a prediction. A state's shares are as the DFT code divides it among the atoms, and another division would give other shares.", "zero_of_the_shifts": "The blank only adds HfO₂ to HfO₂, which should shift nothing, yet its vacuum step lies 0.26 ± 0.05 V from that of the stack with no layer, for an unknown cause. So the zero of these shifts is unsure by about that much, and those from the blank were mostly more negative than the measured ones.", "threshold_shift_of_all_cells_V": {"mean": 0.026, "standard_error": 0.08, "cells": 128, "mean_from_the_stack_with_no_layer": 0.29}, "r2SCAN": {"vacuum_step_hafnia_less_silica_eV": -0.676, "slab_gap_eV": 4.058, "highest_filled_state_shares": {"O": 0.94, "Si": 0.0, "Hf": 0.06, "B": 0.0, "Ga": 0.0}, "lowest_empty_state_shares": {"O": 0.54, "Si": 0.06, "Hf": 0.25, "B": 0.04, "Ga": 0.11}, "threshold_shift_V": -0.3, "largest_force_left_eV_per_angstrom": 0.066, "dopants": {"B": {"effective_coordination_number": 2.92, "oxygen_bond_angstrom": 1.374, "share_of_its_oxygens_on_Si": 0.35, "share_of_its_oxygens_on_Hf": 0.53}, "Ga": {"effective_coordination_number": 3.97, "oxygen_bond_angstrom": 1.887, "share_of_its_oxygens_on_Si": 0.44, "share_of_its_oxygens_on_Hf": 0.67}}, "Si_O_Si_bridges": 41, "oxygens_on_one_Si": 14, "O_O_bonds": 0}, "structure_from_the_learned_potentials": {"cell_angstrom": [10.5, 10.5, 29.0], "elements": "O O O O O O Si O Si Si Si O O O O O Si Si Si O O O O O O Si Si Si O O O Si O O O O Si O O O O Si O O O O Si Si O O Si Si O O Si O O O O O Si Si Si Si O O O Si O O O Si O O Hf O O Hf O Hf O O O Hf O Hf O O O O Hf O Hf Hf Hf Hf O O O O O O Hf O O O Hf O Hf O O O O Hf O O Hf Hf O O O Hf O O Hf O Hf O O O Hf Hf O O O Hf Hf O O O O Hf O O O B B O O O B O O O B O B O O B O O Ga Ga", "tags": "10111001101101000101001001100010000101111001000010001111001111100101010121112212222122111221211121121122211112112222121221122112211122122111222111111111111111111111", "positions_angstrom": [[7.752, 2.388, 10.229], [5.072, 6.774, 6.631], [5.614, 6.222, 10.157], [7.575, 2.904, 12.97], [1.481, 7.696, 12.384], [7.881, 7.636, 6.294], [1.552, 8.604, 6.636], [5.587, 8.972, 10.598], [4.144, 5.566, 9.939], [4.148, 9.952, 6.469], [9.478, 10.171, 11.074], [3.176, 6.69, 10.588], [2.979, 3.093, 6.538], [2.952, 2.421, 12.708], [3.766, 5.393, 8.361], [9.77, 1.144, 8.726], [4.413, 2.364, 6.77], [6.882, 6.672, 14.578], [8.202, 1.289, 9.129], [3.968, 4.15, 10.74], [1.189, 4.68, 8.12], [5.832, 3.13, 6.462], [1.478, 10.257, 13.223], [2.469, 7.542, 7.501], [9.342, 5.638, 5.573], [2.68, 6.679, 12.123], [5.14, 10.356, 11.302], [9.357, 4.074, 6.019], [6.7, 7.83, 8.485], [0.802, 9.751, 7.5], [0.654, 6.178, 10.513], [0.252, 5.694, 8.981], [4.373, 0.968, 5.921], [9.897, 6.681, 7.981], [2.63, 5.498, 6.038], [10.232, 4.024, 12.309], [3.447, 0.871, 8.923], [8.201, 10.3, 9.973], [0.378, 10.045, 10.203], [6.349, 0.864, 11.766], [9.1, 0.996, 11.982], [7.42, 2.819, 6.742], [1.883, 1.278, 8.74], [4.81, 4.14, 13.242], [0.444, 3.66, 5.932], [4.423, 2.023, 8.358], [1.805, 4.212, 6.663], [0.62, 0.262, 8.739], [6.958, 7.185, 13.018], [3.784, 10.035, 8.061], [9.432, 7.019, 6.44], [6.34, 7.835, 6.908], [8.473, 10.361, 15.951], [9.562, 4.723, 9.72], [6.359, 7.667, 10.035], [2.438, 5.122, 12.581], [8.34, 2.939, 5.333], [7.462, 1.465, 7.675], [5.326, 6.92, 15.162], [3.994, 0.593, 10.407], [3.493, 3.898, 12.309], [9.971, 5.18, 11.22], [3.884, 7.509, 14.607], [3.541, 6.37, 7.086], [8.438, 3.956, 7.418], [7.77, 7.486, 10.814], [2.795, 9.296, 5.764], [7.69, 1.783, 11.763], [5.598, 9.187, 6.344], [9.745, 9.052, 12.246], [0.24, 7.899, 5.897], [0.651, 8.876, 13.087], [7.772, 3.054, 21.648], [0.373, 8.315, 14.605], [2.329, 6.677, 19.528], [5.247, 3.786, 16.301], [7.771, 10.056, 21.649], [3.933, 1.301, 22.146], [6.159, 3.593, 18.956], [1.268, 6.55, 23.241], [7.815, 1.303, 23.606], [10.3, 6.552, 21.847], [10.299, 3.052, 21.849], [7.841, 2.768, 19.402], [2.562, 4.8, 23.617], [1.268, 3.05, 23.241], [3.819, 8.035, 20.007], [8.731, 4.741, 19.928], [6.368, 8.514, 19.972], [7.815, 4.802, 23.604], [6.522, 3.049, 23.235], [7.417, 8.599, 17.884], [9.185, 4.801, 22.133], [2.28, 3.005, 19.571], [4.771, 4.759, 18.178], [7.755, 10.041, 19.398], [0.122, 1.3, 23.662], [9.112, 6.608, 18.024], [9.111, 1.124, 20.076], [5.375, 1.299, 23.667], [2.44, 7.048, 15.226], [3.994, 1.658, 19.979], [1.268, 10.049, 23.241], [0.121, 4.802, 23.663], [2.521, 6.554, 21.66], [7.258, 5.055, 14.484], [7.766, 6.94, 19.495], [0.608, 7.579, 16.736], [4.189, 2.003, 16.628], [10.298, 10.05, 21.85], [5.118, 1.054, 17.99], [1.312, 1.333, 19.346], [5.046, 10.05, 21.854], [6.522, 6.549, 23.235], [2.562, 1.304, 23.618], [5.375, 8.299, 23.666], [3.173, 0.674, 13.668], [9.185, 1.301, 22.134], [1.236, 8.276, 19.547], [2.52, 3.055, 21.658], [7.772, 6.554, 21.648], [5.05, 8.031, 18.475], [1.112, 4.82, 19.146], [2.563, 8.303, 23.615], [3.934, 8.3, 22.144], [9.033, 8.482, 20.115], [6.051, 3.344, 14.459], [5.375, 4.8, 23.666], [7.814, 8.302, 23.603], [7.984, 7.423, 15.43], [0.43, 10.063, 19.687], [9.131, 8.479, 16.694], [0.121, 8.299, 23.663], [5.046, 3.05, 21.854], [6.125, 6.258, 18.484], [6.522, 10.049, 23.236], [9.186, 8.3, 22.133], [3.168, 3.284, 17.767], [7.805, 1.135, 17.895], [2.937, 0.497, 15.923], [5.046, 6.549, 21.852], [3.933, 4.8, 22.145], [2.52, 10.056, 21.659], [9.776, 9.826, 18.164], [6.381, 1.14, 19.966], [3.556, 9.744, 16.126], [1.189, 7.618, 15.545], [3.626, 6.504, 17.957], [3.779, 9.138, 14.904], [8.863, 5.976, 12.227], [8.112, 0.985, 16.565], [8.017, 2.271, 15.845], [9.595, 3.97, 15.315], [9.09, 3.525, 17.623], [5.165, 1.328, 19.344], [3.924, 7.215, 13.034], [8.923, 3.277, 16.249], [4.372, 10.076, 12.666], [4.002, 9.254, 17.267], [7.86, 6.92, 12.042], [3.665, 4.748, 19.958], [4.886, 1.694, 14.716], [9.916, 5.031, 18.462], [8.954, 4.184, 13.615]]}, "structure_after_r2SCAN": {"cell_angstrom": [10.5, 10.5, 29.0], "elements": "O O O O O O Si O Si Si Si O O O O O Si Si Si O O O O O O Si Si Si O O O Si O O O O Si O O O O Si O O O O Si Si O O Si Si O O Si O O O O O Si Si Si Si O O O Si O O O Si O O Hf O O Hf O Hf O O O Hf O Hf O O O O Hf O Hf Hf Hf Hf O O O O O O Hf O O O Hf O Hf O O O O Hf O O Hf Hf O O O Hf O O Hf O Hf O O O Hf Hf O O O Hf Hf O O O O Hf O O O B B O O O B O O O B O B O O B O O Ga Ga", "tags": "10111001101101000101001001100010000101111001000010001111001111100101010121112212222122111221211121121122211112112222121221122112211122122111222111111111111111111111", "positions_angstrom": [[7.737, 2.394, 10.212], [5.072, 6.774, 6.631], [5.597, 6.243, 10.165], [7.545, 2.92, 12.941], [1.431, 7.716, 12.356], [7.881, 7.636, 6.294], [1.552, 8.604, 6.636], [5.567, 8.993, 10.574], [4.13, 5.584, 9.942], [4.148, 9.952, 6.469], [9.466, 10.181, 11.061], [3.148, 6.711, 10.561], [2.979, 3.093, 6.538], [2.9, 2.442, 12.671], [3.766, 5.393, 8.361], [9.77, 1.144, 8.726], [4.413, 2.364, 6.77], [6.835, 6.695, 14.532], [8.202, 1.289, 9.129], [3.942, 4.172, 10.736], [1.189, 4.68, 8.12], [5.832, 3.13, 6.462], [1.437, 10.268, 13.201], [2.469, 7.542, 7.501], [9.342, 5.638, 5.573], [2.63, 6.7, 12.092], [5.131, 10.369, 11.298], [9.357, 4.074, 6.019], [6.7, 7.83, 8.485], [0.802, 9.751, 7.5], [0.65, 6.18, 10.508], [0.252, 5.694, 8.981], [4.373, 0.968, 5.921], [9.897, 6.681, 7.981], [2.63, 5.498, 6.038], [10.177, 4.051, 12.305], [3.447, 0.871, 8.923], [8.194, 10.301, 9.957], [0.369, 10.037, 10.195], [6.348, 0.864, 11.754], [9.098, 1.018, 11.952], [7.42, 2.819, 6.742], [1.883, 1.278, 8.74], [4.758, 4.168, 13.237], [0.444, 3.66, 5.932], [4.423, 2.023, 8.358], [1.805, 4.212, 6.663], [0.62, 0.262, 8.739], [6.925, 7.226, 12.978], [3.784, 10.035, 8.061], [9.432, 7.019, 6.44], [6.34, 7.835, 6.908], [8.44, 10.361, 15.892], [9.541, 4.743, 9.712], [6.341, 7.685, 10.033], [2.387, 5.145, 12.557], [8.34, 2.939, 5.333], [7.462, 1.465, 7.675], [5.282, 6.934, 15.111], [3.992, 0.614, 10.404], [3.45, 3.92, 12.299], [9.944, 5.207, 11.214], [3.84, 7.531, 14.57], [3.541, 6.37, 7.086], [8.438, 3.956, 7.418], [7.763, 7.527, 10.791], [2.795, 9.296, 5.764], [7.678, 1.796, 11.75], [5.598, 9.187, 6.344], [9.703, 9.064, 12.231], [0.24, 7.899, 5.897], [0.608, 8.892, 13.076], [7.713, 3.029, 21.604], [0.322, 8.323, 14.584], [2.272, 6.668, 19.487], [5.201, 3.788, 16.257], [7.712, 10.03, 21.605], [3.874, 1.276, 22.102], [6.121, 3.586, 18.904], [1.209, 6.525, 23.197], [7.756, 1.278, 23.562], [10.241, 6.527, 21.803], [10.24, 3.026, 21.805], [7.788, 2.744, 19.357], [2.504, 4.775, 23.573], [1.209, 3.025, 23.197], [3.77, 8.005, 19.964], [8.683, 4.718, 19.878], [6.322, 8.483, 19.924], [7.756, 4.777, 23.56], [6.464, 3.024, 23.192], [7.379, 8.59, 17.84], [9.126, 4.776, 22.089], [2.22, 2.996, 19.535], [4.722, 4.756, 18.146], [7.69, 10.025, 19.357], [0.063, 1.275, 23.618], [9.054, 6.589, 17.972], [9.056, 1.091, 20.03], [5.317, 1.274, 23.623], [2.394, 7.068, 15.182], [3.939, 1.649, 19.93], [1.21, 10.024, 23.198], [0.062, 4.776, 23.619], [2.463, 6.528, 21.616], [7.205, 5.078, 14.418], [7.717, 6.924, 19.457], [0.575, 7.567, 16.715], [4.115, 2.024, 16.587], [10.239, 10.025, 21.806], [5.062, 1.091, 17.928], [1.263, 1.324, 19.308], [4.987, 10.025, 21.81], [6.463, 6.524, 23.191], [2.504, 1.278, 23.574], [5.316, 8.274, 23.622], [3.135, 0.694, 13.642], [9.126, 1.276, 22.09], [1.182, 8.264, 19.518], [2.461, 3.03, 21.614], [7.714, 6.529, 21.604], [4.995, 8.013, 18.435], [1.056, 4.807, 19.106], [2.504, 8.277, 23.571], [3.876, 8.275, 22.1], [8.983, 8.47, 20.064], [6.0, 3.341, 14.436], [5.316, 4.775, 23.622], [7.756, 8.276, 23.559], [7.943, 7.429, 15.38], [0.365, 10.051, 19.647], [9.091, 8.484, 16.662], [0.062, 8.274, 23.619], [4.987, 3.025, 21.81], [6.077, 6.251, 18.444], [6.463, 10.024, 23.192], [9.127, 8.275, 22.089], [3.11, 3.284, 17.726], [7.751, 1.118, 17.844], [2.882, 0.505, 15.881], [4.988, 6.524, 21.808], [3.874, 4.775, 22.101], [2.461, 10.031, 21.615], [9.734, 9.816, 18.111], [6.318, 1.125, 19.92], [3.516, 9.759, 16.087], [1.143, 7.624, 15.521], [3.576, 6.495, 17.91], [3.748, 9.156, 14.864], [8.86, 6.038, 12.216], [8.068, 0.974, 16.519], [7.971, 2.268, 15.798], [9.531, 3.996, 15.293], [9.055, 3.496, 17.586], [5.11, 1.335, 19.294], [3.875, 7.239, 12.997], [8.87, 3.271, 16.217], [4.341, 10.096, 12.648], [3.96, 9.26, 17.224], [7.849, 6.97, 12.023], [3.618, 4.734, 19.914], [4.821, 1.715, 14.655], [9.862, 5.02, 18.415], [8.886, 4.228, 13.602]]}, "run_times": ["melt and quench of 2 cells with the learned potential PET-MAD, 64 runs (164 atoms): 2,203 to 5,410 s each on 4 vCPUs (AMD EPYC, Intel Xeon).", "r²SCAN relaxation, 128 runs (164 atoms): 99 to 746 s each on 16 vCPUs (AMD EPYC, Intel Xeon).", "HSE06 single point, 4 runs (164 atoms): 382 to 985 s each on 16 vCPUs (AMD EPYC, Intel Xeon)."]}